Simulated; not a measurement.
{"formula": "Ba2Ag2SeSF2", "space_group": "P4mm", "property": "phonon spectrum", "method": {"name": "harmonic phonons by finite displacements in r²SCAN", "program": "The DFT code for the forces and phonopy 4.13 for the interpolation, with our own scripts for the force constants and sums", "known_error": "In our tests of r²SCAN on insulators without moments, the highest optical frequency at Γ, without any longitudinal shift, was typically 1.3% from the measured one (91 crystals) and the entropy at 298 K 1.2% (62), with nine in ten within about 6 and 4%, but one soft polar mode was 30% too low."}, "notes": ["The force constants are from frozen waves at 12 distinct wavevectors, on a superlattice that is at least 17 Å across.", "The LO–TO splitting is from Born charges and ε∞ found by perturbation theory with r²SCAN.", "The optical frequencies at Γ are without the shift of the longitudinal modes.", "The sums over the modes are given whether or not the crystal survives to each temperature, and leave out anharmonicity and thermal expansion.", "An instability between the calculated wavevectors could be missed, as could a weak one to a uniform strain.", "The Debye temperature is that of a Debye spectrum with the same mean frequency, and can lie far from the usual one, which rests on the sound waves.", "The dispersion's lines are in the reciprocal axes of the conventional cell, and run from Γ up to the wave that doubles the primitive cell. A point with * is interpolated, which is least sure for the lowest branches, and can make a real mode imaginary. At ζ = 0 the longitudinal modes have their shift for that direction.", "The remaining notes are on the crystal's structure and ground state.", "r²SCAN puts Cu's and Ag's filled d levels too high, so such a compound's gap is typically 0.6 to 1.1 eV too narrow, and can close."], "values": {"has_imaginary_modes": false, "highest_frequency_cm-1": 345, "optical_frequencies_at_gamma_cm-1": [46, 46, 64, 64, 66, 81, 85, 85, 108, 108, 124, 136, 163, 163, 203, 203, 204, 208, 254, 254, 283], "highest_longitudinal_frequency_at_gamma_cm-1": 345, "frequencies_at_zone_boundary_cm-1": {"M": [31, 47, 58, 58, 61, 70, 85, 88, 92, 92, 131, 131, 147, 147, 147, 183, 189, 198, 206, 206, 217, 217, 287, 292], "A": [31, 47, 57, 57, 64, 73, 82, 86, 93, 93, 130, 130, 147, 147, 148, 183, 189, 198, 207, 207, 217, 217, 286, 292], "Z": [32, 32, 37, 37, 52, 60, 66, 68, 68, 78, 78, 110, 110, 132, 160, 163, 163, 203, 203, 208, 225, 254, 254, 345], "X": [53, 53, 54, 55, 59, 62, 71, 76, 81, 84, 114, 127, 132, 138, 150, 153, 192, 207, 224, 225, 227, 232, 261, 266], "R": [53, 55, 56, 57, 62, 63, 70, 70, 75, 79, 114, 133, 134, 138, 145, 153, 192, 207, 225, 227, 228, 232, 261, 264]}, "dispersion_cm-1": {"(ζ, 0, 0)": {"ζ = 0": [0, 0, 0, 46, 48, 64, 64, 66, 81, 85, 85, 108, 124, 134, 136, 163, 175, 203, 204, 208, 254, 254, 257, 283], "ζ = 1/8*": [17, 22, 37, 49, 51, 64, 64, 67, 76, 84, 96, 109, 124, 132, 140, 162, 180, 203, 205, 209, 251, 253, 259, 280], "ζ = 1/4": [32, 42, 48, 56, 62, 64, 68, 69, 75, 82, 111, 113, 121, 133, 145, 159, 189, 202, 211, 212, 244, 247, 261, 274], "ζ = 3/8*": [45, 50, 58, 59, 60, 61, 67, 71, 78, 89, 113, 122, 127, 137, 148, 155, 192, 204, 218, 219, 234, 240, 261, 269], "ζ = 1/2": [53, 53, 54, 55, 59, 62, 71, 76, 81, 84, 114, 127, 132, 138, 150, 153, 192, 207, 224, 225, 227, 232, 261, 266]}, "(ζ, ζ, 0)": {"ζ = 0": [0, 0, 0, 46, 48, 64, 64, 66, 81, 85, 85, 108, 124, 134, 136, 163, 175, 203, 204, 208, 254, 254, 257, 283], "ζ = 1/8*": [28, 30, 45, 50, 57, 61, 65, 67, 73, 92, 95, 117, 124, 131, 140, 170, 180, 200, 202, 210, 247, 251, 262, 278], "ζ = 1/4": [36, 53, 55, 58, 62, 64, 68, 71, 85, 101, 110, 124, 131, 135, 142, 187, 189, 197, 203, 212, 225, 239, 274, 279], "ζ = 3/8*": [35, 50, 57, 58, 59, 66, 79, 86, 88, 97, 125, 132, 141, 143, 145, 189, 194, 199, 203, 207, 215, 223, 284, 287], "ζ = 1/2": [31, 47, 58, 58, 61, 70, 85, 88, 92, 92, 131, 131, 147, 147, 147, 183, 189, 198, 206, 206, 217, 217, 287, 292]}, "(0, 0, ζ)": {"ζ = 0": [0, 0, 0, 46, 46, 64, 64, 66, 85, 85, 86, 108, 108, 128, 159, 163, 163, 203, 203, 208, 225, 254, 254, 345], "ζ = 1/8*": [10, 10, 15, 45, 45, 65, 65, 66, 84, 84, 84, 108, 108, 129, 159, 163, 163, 203, 203, 208, 225, 254, 254, 345], "ζ = 1/4*": [19, 19, 29, 43, 43, 66, 66, 66, 77, 82, 82, 109, 109, 130, 160, 163, 163, 203, 203, 208, 225, 254, 254, 345], "ζ = 3/8*": [27, 27, 40, 40, 42, 66, 67, 67, 68, 79, 79, 109, 109, 131, 160, 163, 163, 203, 203, 208, 225, 254, 254, 345], "ζ = 1/2": [32, 32, 37, 37, 52, 60, 66, 68, 68, 78, 78, 110, 110, 132, 160, 163, 163, 203, 203, 208, 225, 254, 254, 345]}}, "density_of_states": {"bin_width_cm-1": 20, "percent_of_modes": [0, 4, 14, 15, 9, 4, 12, 6, 2, 7, 11, 5, 3, 5, 2, 0, 0, 0]}, "mean_frequency_cm-1": 137, "mean_frequency_by_element_cm-1": {"Ag": 66, "Ba": 99, "Se": 124, "S": 185, "F": 228}, "debye_temperature_of_the_mean_frequency_K": 262, "widest_gap_cm-1": 0, "zero_point_energy_meV_per_atom": 25.4, "vibrational_free_energy_meV_per_atom": {"50 K": 24, "100 K": 18, "200 K": -7, "298 K": -43, "600 K": -198, "1000 K": -464}, "vibrational_entropy_J_per_K_mol_atoms": {"50 K": 6.7, "100 K": 16.6, "200 K": 30.8, "298 K": 40.1, "600 K": 57.1, "1000 K": 69.8}, "isochoric_heat_capacity_J_per_K_mol_atoms": {"50 K": 10.5, "100 K": 17.9, "200 K": 22.6, "298 K": 23.8, "600 K": 24.7, "1000 K": 24.8}, "isochoric_specific_heat_at_298_K_J_per_g_K": 0.298, "mean_on_site_force_constant_N_per_m": {"Ag": 34, "Ba": 93, "Se": 78, "S": 68, "F": 60}, "rms_displacement_along_one_axis_at_298_K_Å": {"Ag": 0.151, "Ba": 0.097, "Se": 0.104, "S": 0.108, "F": 0.111}, "rms_displacement_along_one_axis_at_0_K_Å": {"Ag": 0.052, "Ba": 0.038, "Se": 0.045, "S": 0.057, "F": 0.065}, "rms_displacement_by_axis_at_298_K_Å": {"Ag": {"c": 0.139, "perpendicular to c": 0.156}, "Ba": {"c": 0.103, "perpendicular to c": 0.093}, "Se": {"c": 0.111, "perpendicular to c": 0.1}, "S": {"c": 0.113, "perpendicular to c": 0.106}, "F": {"c": 0.116, "perpendicular to c": 0.109}}}, "structure": {"cell": {"a": 4.297, "c": 9.445}, "sites": [["Ag", "2c", 0.5, 0, 0], ["Ba", "1a", 0, 0, 0.3258], ["Ba", "1b", 0.5, 0.5, 0.6508], ["Se", "1a", 0, 0, 0.8144], ["S", "1b", 0.5, 0.5, 0.1718], ["F", "2c", 0.5, 0, 0.4889]], "relaxed_in": "r²SCAN", "starting_structure": "a calculated one from the Open Quantum Materials Database"}, "ground_state": {"method": "r²SCAN", "program": "dft", "energy_above_hull_meV_per_atom": 2, "magnetic_order": "none"}, "notes_on_the_results": {"notes": ["The zone's boundary is listed only where a wave doubles the cell. The softest mode there has 100% of its kinetic energy on Ag, and moves the atoms mostly perpendicular to c. Ag moves furthest.", "The spectrum has no gap wider than 6 cm⁻¹."]}, "run_times": {"this_property": ["r²SCAN single point, 13 runs (8 atoms, 128 k-points): 14 to 24 s each on 4 vCPUs (AMD EPYC), summing to 4.6 min.", "r²SCAN single point, 72 runs: from 11 s (16 atoms, 64 k-points) to 34 s (32 atoms, 32 k-points) on 16 vCPUs (AMD EPYC), summing to 27 min.", "r²SCAN DFPT permittivity and Born charges with their ground state (8 atoms, 100 k-points, further k-points of its own for the field's response): 15 s on 16 vCPUs (AMD EPYC).", "phonopy, phonon spectrum and thermal properties from given force constants (8 atoms): 2 s on 4 vCPUs (AMD EPYC).", "phonopy, phonon density of states from given force constants (8 atoms): 2 s on 4 vCPUs (AMD EPYC).", "phonopy, phonon dispersion from given force constants (8 atoms): 2 s on 4 vCPUs (AMD EPYC).", "Together these used 7.7 vCPU-hours."]}}